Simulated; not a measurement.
{"formula": "BaNi2P2", "space_group": "I4/mmm", "property": "electric field gradients and quadrupole couplings", "method": {"name": "r²SCAN", "program": "our DFT code", "known_error": "In our tests on 74 crystals, 83 quadrupole couplings of various elements lay typically 10% from the measured ones, and within 25% four times in five, though small ones can be far off."}, "notes": ["The gradients are for atoms at rest. Vzz is the tensor's principal value of largest size. A coupling is the size of eQVzz/h, for the isotope's tabulated quadrupole moment Q (Stone, IAEA, INDC(NDS)-0833, 2021).", "The gradient at Ni is less sure than the known error says. In our repeats of gradients over 0.3 × 10²¹ V/m² that passed our other checks, our DFT code's and VASP's sizes differed by over a quarter at 17 of 48 sites of Ni and 12 of 44 of Ir, against 4% of all others."], "caution": "Some of these results are doubtful; see the notes after them.", "values": {"sites": {"Ba": {"Vzz_1e21_V_per_m2": -6.9, "asymmetry": 0.0, "Vzz_axis": "along c", "isotope": "137Ba", "quadrupole_coupling_size_MHz": 39.4, "highest_NQR_line_MHz": 19.7}, "Ni": {"Vzz_1e21_V_per_m2": 1.16, "asymmetry": 0.0, "isotope": "61Ni", "quadrupole_coupling_size_MHz": 4.56, "highest_NQR_line_MHz": 2.28}, "P": {"Vzz_1e21_V_per_m2": 0.93, "asymmetry": 0.0}}}, "structure": {"cell": {"a": 3.914, "c": 11.994}, "sites": [["Ba", "2a", 0, 0, 0], ["Ni", "4d", 0, 0.5, 0.25], ["P", "4e", 0, 0, 0.3393]], "relaxed_in": "r²SCAN", "starting_structure": "a calculated one from the Materials Project"}, "ground_state": {"method": "r²SCAN", "program": "our DFT code", "energy_above_hull_meV_per_atom": 0, "magnetic_order": "none"}, "notes_on_the_results": {"notes": ["At Ni and P, a coarser mesh of k-points may change the gradient by up to a quarter, or by 0.04 × 10²¹ V/m² where it is small."]}, "run_times": {"this_property": ["Our DFT code, r²SCAN single point with electric field gradients, 2 runs (5 atoms): 27 s (2,048 k-points) and 39 s (4,608 k-points) on 4 vCPUs (AMD EPYC)."]}}